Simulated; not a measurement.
{"what": "the W 4f, Hf 4f and O 1s XPS lines at a defect", "defect": "H in place of O", "place": "1.3 Å from the electrode's outer plane at interface 1", "stack": "amorphous HfO₂ between W(110) electrodes with 6.2 more O per nm²", "series": ["XPS lines: Impurities in place of O at interface 1, in a stack of amorphous HfO₂ between W(110) electrodes with 6.2 more O per nm², by the element", "XPS lines: H in place of O at the interface, for amorphous HfO₂ between electrodes, by the electrode"], "model": "The clean cell has 250 atoms and an area of 114 Å², with sides of 10.4 and 11.0 Å. It repeats the electrode and the oxide with no vacuum, so it's a shorted capacitor with two interfaces, whose outer planes of metal are 19.9 Å apart. The electrode is 5 atomic planes of bcc W(110). It has r²SCAN's lattice. The oxide has 7 O atoms beyond its formula for each interface. So thin a glass lies partly in layers along the electrodes. The learned potential PET-MAD melted the oxide and cooled it over 19 ps to its bulk's density, with springs that kept the electrode whole and the layers from mixing. r²SCAN took the lowest of 3 such stacks, tried 28 local disturbances on it (none of the last round lowered it by over 0.06 eV), and relaxed its atoms and period. It is one model, and a real interface has many structures. A barrier comes from a straight line through the oxide's inner potentials, extended towards the metal, though in a glass they can bend. ", "method": "XPS binding energies by ΔSCF in VASP 6.6.1, with plane waves to 420 eV and PAW potentials, in the meta-GGA r²SCAN, the meta-GGA LAK and the GGA PBEsol, each self-consistent. A binding energy is the total energy with one core electron taken from one atom, less the ground state's, with the atoms held. The valence electrons relax about the hole. The hole is spherical and has no spin, and the other core electrons are frozen, so there are no multiplets, spin–orbit splittings, satellites or widths. The structures were relaxed beforehand in our DFT code's r²SCAN. The runs have the one k-point (¼, ¼, 0), 0.2 eV of Gaussian smearing and no spin. The electron goes to the Fermi level, so the cell stays neutral. The hole's periodic images are removed by this study's own model of a Gaussian charge between grounded plates, with the oxide's calculated optical permittivity. The metal's electrons screen the hole, partly on its own atom, whose gain is counted in the bands within about 1 eV of the Fermi level. Holes are made only in the metal and within about 5.5 Å of it, since in so small a cell a further one and its images can pull the oxide's conduction band down to the Fermi level. The defect has the lowest form that a search found near its site, from starts that were built by rule or proposed by learned potentials. It's named as it was built, and its bonds show what it became. Only a few of the added and near atoms have a hole. Most near ones were picked for a bond to an added atom or for the largest change of their potential in our DFT code, so they aren't typical. The Fermi level sets its charge. Its own images are removed by that model too, with the static permittivity and a charge that is fitted to the far atoms' levels. The PAW files are H, Hf_sv_GW, O and W_sv_GW. Where mixing didn't settle, a run went on by direct minimisation, and any error from FEXCP is that first try's.", "known_errors": "Against measurements, this study's HSE06 values (r²SCAN's at metals) were off on average by 0.32 eV (28.4%) in 55 shifts of atoms at interfaces or defects (with the right sign in 50 of the 51 of 0.3 eV or more), 0.33 eV (12.1%) in 16 shifts between layers (with the right sign in 16 of the 16 of 0.3 eV or more) and 0.42 eV (42% of a typical shift of 1 eV) in 38 lines counted from another element's or from a metal's Fermi level. Our marks are 25% with nine right signs in ten for each of the first two groups, and 0.5 eV for the third. By those, the first misses. Without GeO₂'s values, whose miss led us to change Ge's PAW file, the first group was 0.29 eV (26.6%) off, and the first misses. 49 more measured values have no calculated one. A measured peak's assignment to a bonding is itself often inferred, and some were measured on another shell, as Ga's and Ge's 3d. Of the shifts in the first two groups, W's 3 were 0.08 eV (22%) off, too small; O's 12 were 0.50 eV (32.1%) off. As a test of the frozen core, HSE06's shifts between gas molecules were set against all-electron ΔSCF in PySCF: W 4f was, in one shift, 0.20 eV (5%) too large; Hf 4f was, on average over 3 shifts, 0.29 eV (21%) too large; O 1s was, on average over 15 shifts, 0.02 eV (1%) off. The oxide's binding energies include this model's interface dipole, and are probably too high: against 18 measurements, such stacks' barriers for electrons in our DFT code's HSE06 were 0.8 eV off on average (25%) with oxidised interfaces and 1.3 eV (42%) with stoichiometric ones, mostly too low. In r²SCAN, in two stacks on Ru, a 4 × 4 mesh of k-points lowered the metal's line by 0.12 to 0.13 eV, which can be most of a metal atom's shift, and six of the oxide's by up to 0.06 eV (6% of a shift of 1 eV). In four stacks, twice the area moved eight of the oxide's lines by −0.07 to +0.12 eV. It raised most those whose hole draws part of an electron into the oxide, as happens where the barrier is low. ", "notes": ["A hole within 3.5 Å of the metal can take much of an electron from it. Its value is then that of this well-screened state, which lies up to about 1 eV under the poorly screened one, may hold only part of the line's intensity, and doesn't count in a mean line. That is so in r²SCAN, LAK and PBEsol for Hf128 in the clean stack, Hf170 in the clean stack, Hf199 in the clean stack, Hf94 in the clean stack and Hf94 with the defect."], "conventions": "A shift is positive where the binding energy is higher, and counts from a layer's mean line in the clean stack: W 4f from that of the electrode and Hf 4f and O 1s from that of the amorphous HfO₂. A mean line is that of the layer's regular inner atoms, with their mean initial state and the mean screening of up to three of them. In the oxide they are those 3 to 5.5 Å from the metal, which screens them more than it would a thick film, and so unevenly that this zero is uncertain by a few tenths of an eV. A shift's initial-state part is that of the core's Kohn–Sham level in the ground state, and its final-state part is the rest, which comes from how the hole is screened. Each binding energy is calculated as a difference from the same line in a gas, and put on an absolute scale by the measured W 4f₇/₂ at 37.92 eV in W(CO)₆ (as given in Chen, Lawrence Berkeley Laboratory preprint LBL-11443, 1980) and O 1s at 539.9 eV in H₂O (as given in Huang, J. Chem. Theory Comput., 20, 7990, 2024). A shift uses no measured value. Bader charges are our DFT code's, in r²SCAN, without the hole. Atoms keep their numbers in the clean stack. A depth counts from the plane that divides two layers, which an interface's own atoms can lie on either side of. Added atoms follow the last. A change is an atom's binding energy with the defect, less its own in the clean stack. Places in Å count from the defect's centre, with z across the layers.", "mean_lines_of_the_clean_stack": [{"line": "W 4f", "layer": "electrode", "inner_atoms": 16, "of_which_a_hole_counts_in_the_mean": 1, "shift_eV": "the zero", "W 4f₇/₂ binding energy from the Fermi level, eV": {"r²SCAN": 31.08, "LAK": 31.16, "PBEsol": 31.13}, "standard_deviation_of_their_initial_state_shifts_in_PBEsol_eV": 0.02}, {"line": "Hf 4f", "layer": "amorphous HfO₂", "inner_atoms": 13, "of_which_a_hole_counts_in_the_mean": 0, "shift_eV": "the zero", "standard_deviation_of_their_initial_state_shifts_in_PBEsol_eV": 0.2}, {"line": "O 1s", "layer": "amorphous HfO₂", "inner_atoms": 36, "of_which_a_hole_counts_in_the_mean": 3, "shift_eV": "the zero", "O 1s binding energy from the Fermi level, eV": {"r²SCAN": 531.19, "LAK": 531.17, "PBEsol": 531.28}, "standard_deviation_of_their_initial_state_shifts_in_PBEsol_eV": 0.21, "part of the line that is screening by the other layers, in the continuum model, eV": -0.31}], "the_same_atoms_in_the_clean_stack": [{"atom": "W70", "place": "in the electrode's outer plane at interface 1", "bonds_angstrom": {"O97": 2.061, "O175": 2.423, "W69": 2.652, "W53": 2.672, "W58": 2.72, "W74": 2.732, "W57": 3.067, "W54": 3.198}, "bader_charge": 0.43, "W 4f shift, eV": {"r²SCAN": 0.29, "LAK": 0.3, "PBEsol": 0.26}, "parts_of_PBEsol's_shift_eV": {"initial_state": 0.4, "final_state": -0.14}, "W 4f₇/₂ binding energy from the Fermi level, eV": {"r²SCAN": 31.37, "LAK": 31.45, "PBEsol": 31.38}}, {"atom": "Hf94", "place": "3.1 Å into the amorphous HfO₂ from the electrode's outer plane at interface 1", "bonds_angstrom": {"O141": 2.034, "O97": 2.054, "O131": 2.108, "O124": 2.112, "O242": 2.152, "O145": 2.242, "O243": 2.384}, "bader_charge": 2.65, "Hf 4f binding energy from the Fermi level, less that of gaseous HfF₄ from the vacuum, eV": {"r²SCAN": -8.78, "LAK": -8.6, "PBEsol": -8.8}, "its_gain_of_electrons_with_the_hole_in_r²SCAN": 0.56}, {"atom": "O242", "place": "3.6 Å into the amorphous HfO₂ from the electrode's outer plane at interface 1", "bonds_angstrom": {"Hf101": 2.088, "Hf94": 2.152, "Hf193": 2.206, "Hf95": 2.259}, "bader_charge": -1.33, "O 1s shift, eV": {"r²SCAN": -0.04, "LAK": -0.07, "PBEsol": 0.02}, "parts_of_PBEsol's_shift_eV": {"initial_state": 0.03, "final_state": -0.01}, "O 1s binding energy from the Fermi level, eV": {"r²SCAN": 531.15, "LAK": 531.11, "PBEsol": 531.29}, "its_gain_of_electrons_with_the_hole_in_r²SCAN": 0.0}], "with_the_defect": [{"place": "1.3 Å outside the electrode's outer plane at interface 1", "new_bonds_angstrom": {"W67–H251": 1.95, "W70–H251": 1.89, "Hf94–H251": 2.18}, "atoms_with_a_hole": [{"atom": "W70", "which": "bonded to the added H", "place": "in the electrode's outer plane at interface 1", "bonds_angstrom": {"H251": 1.893, "O175": 2.335, "W69": 2.667, "W58": 2.722, "W53": 2.737, "W74": 2.749, "W57": 3.086, "W54": 3.216}, "bader_charge": 0.25, "W 4f shift, eV": {"r²SCAN": 0.04, "LAK": 0.05, "PBEsol": 0.02}, "parts_of_PBEsol's_shift_eV": {"initial_state": 0.16, "final_state": -0.14}, "W 4f₇/₂ binding energy from the Fermi level, eV": {"r²SCAN": 31.12, "LAK": 31.21, "PBEsol": 31.15}, "change_eV": {"r²SCAN": -0.25, "LAK": -0.25, "PBEsol": -0.23}, "parts_of_PBEsol's_change_eV": {"initial_state": -0.24, "final_state": 0.01}}, {"atom": "Hf94", "which": "bonded to the added H", "place": "3.0 Å into the amorphous HfO₂ from the electrode's outer plane at interface 1", "bonds_angstrom": {"O141": 2.027, "O124": 2.08, "O242": 2.107, "O131": 2.121, "H251": 2.175, "O145": 2.238, "O243": 2.369}, "bader_charge": 2.55, "Hf 4f binding energy from the Fermi level, less that of gaseous HfF₄ from the vacuum, eV": {"r²SCAN": -8.98, "LAK": -8.83, "PBEsol": -8.94}, "its_gain_of_electrons_with_the_hole_in_r²SCAN": 0.7, "change_eV": {"r²SCAN": -0.2, "LAK": -0.22, "PBEsol": -0.15}, "parts_of_PBEsol's_change_eV": {"initial_state": 0.11, "final_state": -0.26}}, {"atom": "O242", "which": "2.5 Å from the defect's centre", "place": "3.5 Å into the amorphous HfO₂ from the electrode's outer plane at interface 1", "bonds_angstrom": {"Hf94": 2.107, "Hf101": 2.111, "Hf95": 2.238, "Hf193": 2.32}, "bader_charge": -1.35, "O 1s shift, eV": {"r²SCAN": 0.05, "LAK": 0.04, "PBEsol": 0.08}, "parts_of_PBEsol's_shift_eV": {"initial_state": 0.18, "final_state": -0.1}, "O 1s binding energy from the Fermi level, eV": {"r²SCAN": 531.24, "LAK": 531.21, "PBEsol": 531.35}, "its_gain_of_electrons_with_the_hole_in_r²SCAN": 0.0, "change_eV": {"r²SCAN": 0.09, "LAK": 0.11, "PBEsol": 0.06}, "parts_of_PBEsol's_change_eV": {"initial_state": 0.16, "final_state": -0.1}}], "near_atoms_angstrom": {"H251": [0.0, 0.0, 0.0], "W70": [-0.13, -1.38, -1.29], "W67": [-0.23, 1.48, -1.25], "Hf94": [0.9, -0.95, 1.74], "O242": [-1.06, -0.34, 2.2], "O124": [2.54, -0.35, 0.6], "O175": [-2.0, -1.83, 0.03], "O177": [-0.24, 2.65, 0.53], "W66": [2.37, 0.86, -1.19], "O140": [-2.67, 0.78, 0.28], "Hf95": [-0.63, 1.85, 2.32], "O131": [1.19, 0.95, 2.64], "W71": [-2.83, -0.57, -1.38], "O141": [0.4, -2.9, 1.56], "W69": [2.49, -1.84, -1.24], "Hf101": [-3.02, -0.89, 1.66], "W53": [1.04, -0.25, -3.5]}, "PBEsol's initial-state changes of the near atoms' lines, with no hole, eV": {"W70 4f": -0.24, "W67 4f": -0.23, "Hf94 4f": 0.11, "O242 1s": 0.16, "O124 1s": 0.09, "O175 1s": 0.15, "O177 1s": 0.09, "W66 4f": -0.02, "O140 1s": 0.04, "Hf95 4f": -0.09, "O131 1s": -0.01, "W71 4f": 0.0, "O141 1s": 0.05, "W69 4f": 0.04, "Hf101 4f": 0.06, "W53 4f": -0.02}}], "agreement_of_the_functionals_on_the_changes": {"margin": 0.1, "all methods": {"on_each_atom's_sign": {"agree": 2, "disagree": 0, "too_close_to_tell": 1}, "on_each_pair's_order": {"agree": 2, "disagree": 0, "too_close_to_tell": 1}}, "LAK against r²SCAN": {"on_each_atom's_sign": {"agree": 2, "disagree": 0, "too_close_to_tell": 1}, "on_each_pair's_order": {"agree": 2, "disagree": 0, "too_close_to_tell": 1}, "mean_difference": 0.0, "mean_absolute_difference_as_percent_of_the_mean_size": 7.4, "mean_absolute_difference_in_changes_between_atoms_as_percent_of_their_mean_size": 11.8}, "PBEsol against r²SCAN": {"on_each_atom's_sign": {"agree": 2, "disagree": 0, "too_close_to_tell": 1}, "on_each_pair's_order": {"agree": 2, "disagree": 0, "too_close_to_tell": 1}, "mean_difference": 0.0133, "mean_absolute_difference_as_percent_of_the_mean_size": 18.5, "mean_absolute_difference_in_changes_between_atoms_as_percent_of_their_mean_size": 23.5}}, "median minutes for one hole on 32 CPUs, with each functional starting from the last one's orbitals": {"PBEsol": 16.3, "r²SCAN": 10.3, "LAK": 13.2}, "run_times": ["single points of the ground state in VASP, in PBEsol, then r²SCAN, then LAK, 2 runs (250 atoms): 1,561 to 2,374 s each on 32 vCPUs (AMD EPYC).", "single points with a core hole in VASP, in PBEsol, then r²SCAN, then LAK, 12 runs (250 atoms): 1,426 to 6,290 s each on 32 vCPUs (AMD EPYC, Intel Xeon)."]}